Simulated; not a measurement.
{"step": "Ru(C2H5)Cl3* → Ru(C2H4)Cl3* + H*", "face": "Ru(0001)", "about": "Part of a network of reactions for the thermal atomic layer deposition of Ru on itself. The slab was cut from the crystal at rev-vdW-DF2's lattice (a = 2.711, c = 4.276 Å), and is 6.4 Å thick, with its lowest 50% of atoms held. In rev-vdW-DF2's tests of this slab with Cl, CO and an adatom, a finer k-mesh than the energies' moved an energy of adsorption by up to 0.01 eV (0.5%), a wider cell (where the site was the same) by 0.01 eV (0.6%), and more held layers by 0.07 eV (3.3%), where the percentages are of those energies' mean size.", "method": "Plane-wave PAW DFT in our DFT code. rev-vdW-DF2 made the structures and vibrations, from starts that learned potentials proposed, and r²SCAN+rVV10, optB88-vdW and RPBE are single points on those structures. optB88-vdW is close kin to rev-vdW-DF2, so their agreement shows little, and RPBE has no dispersion, so it binds large fragments too weakly. A star marks what is adsorbed. Each fragment is alone in its cell on a clean face, where a film that grows is crowded and rough. Energies are electronic, with no zero-point energy unless they say so. The slab is Ru64, with its lowest 32 atoms held, in a cell of 1.02 nm² by 25 Å, with a dipole correction. Its k-mesh is 2×2 shifted for structures and 3×3 shifted for energies, which are extrapolated from a Gaussian smearing of 0.2 eV. Each energy had a search for lower electronic states. rev-vdW-DF2's also tested for a magnet, and the other methods have spin only where it found one. Wavenumbers are with the slab held still, so by the reduced mass the stretch of a bond to one of its atoms is too low, by up to about half where that atom is much the lighter. Reactants and products are each at their lowest found, and apart, from runs that aren't among those timed here. Atoms count as bonded within 1.22 times the sum of their covalent radii plus 0.1 Å, and hollows of different stacking aren't told apart.", "search": "The learned potential PET-MAD began 18 scans and 40 guesses with the bonds half made, and refined the lowest, which it also tried at 24 other places. Another learned potential climbed from 32 copies of the lowest tops. DFT tried 4 of the lowest paths, and a lower one may exist. Moves between sites and conformers are taken to be faster than the step. One calculator jumped between all these structures, which is the likely cause of any warning on its trajectory's energy.", "known_errors": ["Against 15 barriers of small molecules on Ru, Rh, Ir and NiAl, derived from measurements (three are those of functionals that match molecular beams, one of them RPBE), the mean absolute error was 0.41 eV (46% of the mean size) in rev-vdW-DF2, 0.50 (55%) in r²SCAN+rVV10, 0.35 (39%) in optB88-vdW and 0.16 (18%) in RPBE. On average rev-vdW-DF2 put the 7 from the gas 0.56 eV (77%) too low, the 5 splittings on the surface 0.29 eV (31%) too low and the 3 recombinations 0.28 eV (22%) too high. In rev-vdW-DF2, 29 differences between them of over 0.2 eV (0.87 on average) were 58% off, and 86% had the right sign. So rev-vdW-DF2 missed our pass mark (0.2 eV and 25%, with differences under 50% off and 85% right in sign). RPBE met it. Trends between faces are barely tested. No measured case had a halogen, a precursor or a large ligand, or was on Mo or a silicide.", "In all 26 whole reactions that were checked against tabulated enthalpies (of metal halides, carbonyls and RuO₄), all four methods put the way from the gaseous precursor to the film too far uphill, by a mean 1.6 to 1.9 eV a molecule (47% to 57% of the mean size). Their spread doesn't show this error, and how it's shared among the steps is unknown.", "A random 162 steps were searched again on PET-MAD alone, about three times as hard and from another seed. In rev-vdW-DF2 its top was over 0.1 eV lower (about 14% of a typical barrier) in 24, and that much higher in 11. Only 10 of the lower ones were converged saddles that lead to the products, and those were at most 0.5 eV lower.", "As a test of the program alone, VASP made r²SCAN+rVV10 single points on the same structures for 1099 steps of smaller fragments without spin. Its barriers differed from our DFT code's by a mean 0.004 eV (0.6% of their mean size), and by at most 0.03."], "outcome": "The top is a saddle that was converged on DFT's forces, with a negative curvature along its mode. DFT relaxations from its two sides gave the structures before and after it. Those could stop at 0.05 eV/Å, so either may be a shelf and no true minimum.", "top_above_the_reactants_eV": {"rev-vdW-DF2": 0.59, "r²SCAN+rVV10": 0.62, "optB88-vdW": 0.68, "RPBE": 0.89, "range": "0.30 eV, 43% of their mean size (0.09 eV without RPBE)"}, "reaction_energy_eV": {"rev-vdW-DF2": -0.52, "r²SCAN+rVV10": -0.63, "optB88-vdW": -0.37, "RPBE": -0.12, "range": "0.51 eV, 124% of their mean size (0.26 eV without RPBE)", "signs": "agree"}, "rates": {"about": "By transition-state theory, at kT/h over the highest in free energy of the top and the two sides, with no tunnelling, diffusion or count of equivalent paths. Where two fragments meet, a constant is per site, and is to be multiplied by both coverages. The adsorbate's atoms vibrate harmonically on a rigid slab, with imaginary modes and those under 50 cm⁻¹ raised to that, which understates the entropy of what is loosely bound.", "°C": [200, 300, 400], "forward": {"rev-vdW-DF2_zero_point_change_to_the_top_eV": -0.19, "rev-vdW-DF2_prefactor_over_the_top_at_300_°C_per_s": "2.7e+12", "log10_rate_constant_per_s": {"rev-vdW-DF2": [8.1, 8.9, 9.5], "r²SCAN+rVV10": [7.8, 8.6, 9.3], "optB88-vdW": [7.1, 8.1, 8.8], "RPBE": [4.9, 6.3, 7.3], "range": [3.2, 2.6, 2.2], "range_without_RPBE": [1.0, 0.8, 0.7]}}, "backward": {"rev-vdW-DF2_zero_point_change_to_the_top_eV": -0.01, "rev-vdW-DF2_prefactor_over_the_top_at_300_°C_per_s": "2.7e+13", "log10_rate_constant_per_s": {"rev-vdW-DF2": [1.7, 3.8, 5.3], "r²SCAN+rVV10": [0.2, 2.6, 4.3], "optB88-vdW": [2.3, 4.3, 5.7], "RPBE": [2.7, 4.6, 6.0], "range": [2.5, 2.0, 1.7], "range_without_RPBE": [2.1, 1.7, 1.4]}}}, "in_rev-vdW-DF2": {"apart": {"Ru(C2H5)Cl3*": "Ru to 3 Ru; Cl to 2 Ru; Cl to 3 Ru; Cl to 1 Ru", "Ru(C2H4)Cl3*": "Ru to 3 Ru; C to 3 Ru; Cl to 2 Ru (×2); Cl to 1 Ru", "H*": "H to 3 Ru"}, "along_the_path": {"before": {"eV_against_the_top_on_the_structures_mesh": -0.52, "parting_C5–H8_Å": 1.12, "bonded": "Ru to 3 Ru; Cl to 2 Ru (×2); Cl to 1 Ru"}, "top": {"eV_against_the_top_on_the_structures_mesh": 0.0, "parting_C5–H8_Å": 1.58, "bonded": "Ru to 3 Ru; C to 1 Ru; H to 1 Ru; Cl to 3 Ru; Cl to 1 Ru; Cl to 2 Ru"}, "after": {"eV_against_the_top_on_the_structures_mesh": -0.35, "parting_C5–H8_Å": 2.37, "bonded": "Ru to 3 Ru; C to 1 Ru; H to 3 Ru; Cl to 3 Ru; Cl to 1 Ru; Cl to 2 Ru"}}, "at_the_top": {"bonds_to_the_slab_Å": {"Ru1–Ru(s)": [2.52, 2.63, 2.9], "C5–Ru(s)": [2.35], "H8–Ru(s)": [1.72], "Cl9–Ru(s)": [2.5, 2.52, 2.6], "Cl10–Ru(s)": [2.45], "Cl11–Ru(s)": [2.44, 2.64]}, "own_bonds_Å": {"Ru1–C2": 2.06, "C2–C5": 1.49, "Ru1–Cl10": 2.36, "Ru1–Cl11": 2.39}, "bader_charge_e": -1.15, "bader_charges_e": {"Ru1": 0.49, "C2": -0.15, "C5": -0.15, "Cl9": -0.46, "Cl10": -0.46, "Cl11": -0.46}, "work_function_eV": {"clean": 5.3, "with_it": 4.71}, "d_band_centre_of_the_bonded_atoms_when_clean_eV": -1.46, "largest_move_of_a_slab_atom_Å": 0.08, "wavenumbers_cm-1": "916i 56 66 89 117 126 145 147 172 188 195 212 218 245 254 285 308 417 490 572 652 947 992 1023 1076 1186 1340 1381 1617 2674 2917 2942 2994", "structure_Å": "Ru1 0.00 0.00 2.13; C2 -0.43 -1.93 2.71; H3 -0.23 -1.54 3.75; H4 -1.50 -2.15 2.60; C5 0.41 -3.13 2.40; H6 -0.11 -4.09 2.52; H7 1.35 -3.16 2.97; H8 1.48 -2.93 1.25; Cl9 0.37 2.84 1.99; Cl10 -2.24 0.70 2.43; Cl11 2.39 -0.11 2.20; Ru(s) -1.02 -1.14 -0.01; Ru(s) 1.72 -1.10 0.07; Ru(s) 0.33 1.23 -0.05; Ru(s) 0.35 -3.49 0.08; Ru(s) -1.00 3.61 0.02; Ru(s) 1.71 3.58 0.01; Ru(s) -2.39 1.20 0.04; Ru(s) 3.10 1.21 0.02"}}, "run_times": ["a search for a fragment's poses with the learned potential PET-MAD (75 atoms): 492 s on 16 vCPUs (Intel Xeon).", "a search for a step's saddles with the learned potential PET-MAD (75 atoms): 894 s on 16 vCPUs (AMD EPYC).", "rev-vdW-DF2 search for a saddle and its ends in our DFT code, with the learned potential PET-MAD choosing the steps, 2 runs (75 atoms): 636 to 751 s each on 16 vCPUs (AMD EPYC).", "rev-vdW-DF2 relaxation of a slab in our DFT code (64 atoms): 29 s on 16 vCPUs (AMD EPYC).", "rev-vdW-DF2 single point on a slab in our DFT code, with a search for lower electronic states, 3 runs (64 to 75 atoms): 18 to 474 s each on 16 vCPUs (AMD EPYC).", "r²SCAN+rVV10 single point on a slab in our DFT code, with a search for lower electronic states, 2 runs (64 to 75 atoms): 115 to 149 s each on 16 vCPUs (AMD EPYC).", "optB88-vdW single point on a slab in our DFT code, with a search for lower electronic states, 2 runs (64 to 75 atoms): 35 to 77 s each on 16 vCPUs (AMD EPYC).", "RPBE single point on a slab in our DFT code, with a search for lower electronic states, 2 runs (64 to 75 atoms): 31 to 67 s each on 16 vCPUs (AMD EPYC, Intel Xeon).", "searches for saddles and their ends with a learned potential, and not DFT (75 atoms): 14 s on one shared H100.", "rev-vdW-DF2 force constants of an adsorbate by finite differences in our DFT code, 2 runs (75 atoms): 846 to 1,250 s each on 16 vCPUs (Intel Xeon)."]}